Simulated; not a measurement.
{"formula": "HfFe6Zn6", "space_group": "Immm", "property": "Bader charges", "method": {"name": "r²SCAN, with Bader's analysis of the density", "program": "our DFT code", "known_error": "In our tests on over 100 crystals, our DFT code's and VASP's mean charges of an element differed by 0.01 e in the median, and by about 0.3 e at most, in perchlorates, where our DFT code's match a calculation with all the electrons."}, "notes": ["Sites are numbered by element in the order of the structure's list, and are given only where an element's atoms differ by 0.05 e or more.", "A Bader charge is not an oxidation state: in a salt it's usually smaller, and in an alloy it also counts how the atoms share the space.", "Our own script averages the atoms' charges, and gives any maximum of the density on a bond between two like atoms of a non-metal or metalloid to those atoms.", "Electrons between the atoms, as in an electride, count as an atom's unless the density has a maximum there.", "The values leave out spin–orbit coupling.", "The remaining notes are on the crystal's structure and ground state.", "r²SCAN puts the magnetic metals Cr, Fe and Co too low in energy beside many of their compounds, so one that has been made can seem unstable, most of all where that element is among its competing phases.", "r²SCAN can give a metal moments that are too large, or that the real one lacks, and can choose the wrong order."], "values": {"mean_charges_e": {"Hf": 1.56, "Fe": -0.13, "Zn": -0.13}, "charges_of_unlike_sites_e": {"Zn1": -0.07, "Zn2": -0.24, "Zn3": -0.09}, "mean_basin_volumes_Å3": {"Hf": 15.2, "Fe": 12.9, "Zn": 13.9}}, "structure": {"cell": {"a": 4.838, "b": 8.503, "c": 8.56}, "sites": [["Hf", "2a", 0, 0, 0], ["Fe", "4j", 0.5, 0, 0.2148], ["Fe", "8k", 0.25, 0.25, 0.25], ["Zn", "4g", 0, 0.3489, 0], ["Zn", "4h", 0, 0.2921, 0.5], ["Zn", "4i", 0, 0, 0.3384]], "relaxed_in": "r²SCAN", "starting_structure": "a calculated one from the Alexandria database"}, "ground_state": {"method": "r²SCAN", "program": "our DFT code", "energy_above_hull_meV_per_atom": 96, "magnetic_order": "ferromagnetic"}, "run_times": {"this_property": ["Our DFT code, r²SCAN single point with Bader charges (13 atoms, 600 k-points, spin-polarised): 52 s on 16 vCPUs (AMD EPYC)."]}}